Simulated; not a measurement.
{"formula": "RbBaF6", "space_group": "Pm-3", "property": "refractive index and optical absorption", "method": {"name": "r²SCAN by independent particles, moved to HSE06's gap, without excitons, local fields, phonons or spin–orbit coupling", "program": "dft", "known_error": "We have no test on magnets, and in our tests on 54 other crystals with direct gaps over 1.2 eV, it missed the refractive index measured below the gap by 3% on average."}, "notes": ["In a magnet one shift for all transitions is crude, and those within an ion's own shell, which colour many such crystals, are missing. Its magnetic order, with its orbitals, has less symmetry than the given structure, and so adds to any difference between polarisations. Domains, or warmth, would average that part out.", "The onsets share the error of HSE06's gap. We have no test on such magnets, and in our tests on 44 magnetic insulators of 3d metals HSE06 missed the measured gap by 0.7 eV on average.", "The remaining notes are on the crystal's structure and ground state.", "Where the moments lie on non-metals, the gap in r²SCAN can be far narrower than a hybrid functional's.", "r²SCAN can choose the wrong magnetic order, or give one to a crystal that really has none."], "caution": "Some of these results are doubtful; see the notes after them.", "structure": {"cell": {"a": 5.133}, "sites": [["Rb", "1a", 0, 0, 0], ["Ba", "1b", 0.5, 0.5, 0.5], ["F", "6f", 0.3087, 0, 0.5]], "relaxed_in": "r²SCAN", "starting_structure": "a calculated one from the Alexandria database"}, "values": {"refractive_index_at_long_wavelengths": 1.57, "electronic_permittivity": 2.48, "refractive_index_at_589_nm": 1.61, "abbe_number": 23, "onset_of_direct_absorption_at_1_per_μm_eV": 4.45, "onset_above_band_gap_eV": 0.04, "onset_of_direct_absorption_at_10_per_μm_eV": 4.87, "direct_absorption_at_589_nm_per_μm": 0, "efficiency_of_an_ideal_solar_cell_0.5_μm_thick_by_direct_absorption_percent": 0.0}, "ground_state": {"method": "r²SCAN", "program": "dft", "energy_above_hull_meV_per_atom": 0, "magnetic_order": "antiferromagnetic"}, "notes_on_the_results": {"notes": ["Every transition is moved up by 2.00 eV, which makes the least direct gap 4.41 eV, as in HSE06. That is also its band gap.", "The transition across r²SCAN's least direct gap is forbidden or nearly so: its Kane energy 2|p|²/m is under 0.01 eV. The first transition at that point whose mean Kane energy is 1 eV or more lies 1.23 eV higher.", "Up to 11 eV, the mean ε₂, smoothed by 0.1 eV, has peaks of 2.5 at 4.9 eV, 7.5 at 5.5 eV and 0.27 at 10.7 eV.", "The order of its spins splits polarisations that the given structure makes alike, so the spread of the onsets is unsure, and the birefringence may owe something to that order."]}, "run_times": {"this_property": ["HSE06 single point with band energies (16 atoms, 3×3×3 k-mesh, bands at 3 k-points, spin-polarised): 23 s on 16 vCPUs (AMD EPYC).", "r²SCAN single point with independent-particle optics (16 atoms, 5×5×5 k-mesh, 126 bands, k·p interpolation between the k-points, spin-polarised): 26 s on 16 vCPUs (AMD EPYC).", "r²SCAN single point with independent-particle optics (16 atoms, 5×5×5 k-mesh, 1 k-point for the optics, 35 empty bands, spin-polarised): 12 s on 16 vCPUs (AMD EPYC).", "Together these used 16 vCPU-minutes."]}}